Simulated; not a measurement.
{"step": "N2O* → N2* + O*", "face": "Ni(111)", "about": "Part of a network of reactions for the thermal atomic layer deposition of Ni on itself. The slab was cut from the crystal at rev-vdW-DF2's lattice (a = 3.497 Å), and is 6.1 Å thick, with its lowest 50% of atoms held. It's a magnet in rev-vdW-DF2, with up to 0.7 μB on an atom, and the learned potentials that proposed its structures take no spin. In rev-vdW-DF2's tests of this slab with Cl, CO and an adatom, a finer k-mesh than the energies' moved an energy of adsorption by up to 0.01 eV (0.8%), a wider cell (where the site was the same) by 0.007 eV (0.4%), and more held layers by 0.01 eV (0.6%), where the percentages are of those energies' mean size. r²SCAN+rVV10 makes the clean slab a stronger magnet than rev-vdW-DF2 does (0.81 μB an atom against 0.65), and can stand apart on it: counted from CH₄ and H₂, it puts a C atom 0.48 eV higher, against at most 0.13 on the pure metals without spin.", "method": "Plane-wave PAW DFT in our DFT code. rev-vdW-DF2 made the structures and vibrations, from starts that learned potentials proposed, and r²SCAN+rVV10, optB88-vdW and RPBE are single points on those structures. optB88-vdW is close kin to rev-vdW-DF2, so their agreement shows little, and RPBE has no dispersion, so it binds large fragments too weakly. A star marks what is adsorbed. Each fragment is alone in its cell on a clean face, where a film that grows is crowded and rough. Energies are electronic, with no zero-point energy unless they say so. The slab is Ni64, with its lowest 32 atoms held, in a cell of 0.85 nm² by 20 Å, with a dipole correction. Its k-mesh is 2×2 shifted for structures and 3×3 shifted for energies, which are extrapolated from a Gaussian smearing of 0.2 eV. Each energy had a search for lower electronic states. rev-vdW-DF2's also tested for a magnet, and the other methods have spin only where it found one. Wavenumbers are with the slab held still, so by the reduced mass the stretch of a bond to one of its atoms is too low, by up to about half where that atom is much the lighter. Reactants and products are each at their lowest found, and apart, from runs that aren't among those timed here. For a metal complex that any cycle doses, a whole silane, H2, O2, O3 and N2O, that is only among the forms in which it lands from the gas. Free molecules and solids were relaxed in rev-vdW-DF2 too, in cells and meshes of their own, and each method has one cutoff for them and the slab. Atoms count as bonded within 1.22 times the sum of their covalent radii plus 0.1 Å, and hollows of different stacking aren't told apart.", "search": "The learned potential PET-MAD began 18 scans and 40 guesses with the bonds half made, and refined the lowest, which it also tried at 24 other places. Another learned potential climbed from 32 copies of the lowest tops. DFT tried 3 of the lowest paths, and a lower one may exist. Moves between sites and conformers are taken to be faster than the step. One calculator jumped between all these structures, which is the likely cause of any warning on its trajectory's energy.", "known_errors": ["Against 15 barriers of small molecules on Ru, Rh, Ir and NiAl, derived from measurements (three are those of functionals that match molecular beams, one of them RPBE), the mean absolute error was 0.41 eV (46% of the mean size) in rev-vdW-DF2, 0.50 (55%) in r²SCAN+rVV10, 0.35 (39%) in optB88-vdW and 0.16 (18%) in RPBE. On average rev-vdW-DF2 put the 7 from the gas 0.56 eV (77%) too low, the 5 splittings on the surface 0.29 eV (31%) too low and the 3 recombinations 0.28 eV (22%) too high. In rev-vdW-DF2, 29 differences between them of over 0.2 eV (0.87 on average) were 58% off, and 86% had the right sign. So rev-vdW-DF2 missed our pass mark (0.2 eV and 25%, with differences under 50% off and 85% right in sign). RPBE met it. Trends between faces are barely tested. No measured case had a halogen, a precursor or a large ligand, or was on Mo or a silicide.", "A random 162 steps were searched again on PET-MAD alone, about three times as hard and from another seed. In rev-vdW-DF2 its top was over 0.1 eV lower (about 14% of a typical barrier) in 24, and that much higher in 11. Only 10 of the lower ones were converged saddles that lead to the products, and those were at most 0.5 eV lower.", "As a test of the program alone, VASP made r²SCAN+rVV10 single points on the same structures for 1099 steps of smaller fragments without spin. Its barriers differed from our DFT code's by a mean 0.004 eV (0.6% of their mean size), and by at most 0.03."], "outcome": "The top is a saddle that was converged on DFT's forces, with a negative curvature along its mode. DFT relaxations from its two sides gave the structures before and after it. Those could stop at 0.05 eV/Å, so either may be a shelf and no true minimum.", "top_above_the_reactants_eV": {"rev-vdW-DF2": 0.09, "r²SCAN+rVV10": 0.01, "optB88-vdW": 0.08, "RPBE": 0.12, "range": "0.11 eV, of values near zero (0.08 eV without RPBE)"}, "top_above_the_free_molecule_eV": {"rev-vdW-DF2": -0.52, "r²SCAN+rVV10": -0.95, "optB88-vdW": -0.53, "RPBE": 0.55, "range": "1.50 eV, 235% of their mean size (0.43 eV without RPBE)", "signs": "differ, but only by RPBE's"}, "reaction_energy_eV": {"rev-vdW-DF2": -2.68, "r²SCAN+rVV10": -2.68, "optB88-vdW": -2.78, "RPBE": -2.91, "range": "0.23 eV, 8% of their mean size (0.10 eV without RPBE)", "signs": "agree"}, "rates": {"about": "By transition-state theory, at kT/h over the highest in free energy of the top and the two sides, with no tunnelling, diffusion or count of equivalent paths. Where two fragments meet, a constant is per site, and is to be multiplied by both coverages. The adsorbate's atoms vibrate harmonically on a rigid slab, with imaginary modes and those under 50 cm⁻¹ raised to that, which understates the entropy of what is loosely bound.", "°C": [200, 300, 400], "forward": {"rev-vdW-DF2_zero_point_change_to_the_top_eV": -0.02, "rev-vdW-DF2_prefactor_over_the_top_at_300_°C_per_s": "3.5e+12", "log10_rate_constant_per_s": {"rev-vdW-DF2": [11.8, 11.9, 12.1], "r²SCAN+rVV10": [12.6, 12.6, 12.6], "optB88-vdW": [11.9, 12.0, 12.1], "RPBE": [11.4, 11.6, 11.8], "range": [1.2, 1.0, 0.8], "range_without_RPBE": [0.8, 0.7, 0.5]}}, "backward": {"rev-vdW-DF2_zero_point_change_to_the_top_eV": -0.04, "rev-vdW-DF2_prefactor_over_the_top_at_300_°C_per_s": "4.1e+11", "log10_rate_constant_per_s": {"rev-vdW-DF2": [-17.4, -12.4, -8.8], "r²SCAN+rVV10": [-16.6, -11.7, -8.3], "optB88-vdW": [-18.4, -13.2, -9.5], "RPBE": [-20.2, -14.7, -10.8], "range": [3.6, 3.0, 2.5], "range_without_RPBE": [1.8, 1.5, 1.2]}}, "from_the_gas": {"about": "Of an ideal gas that is trapped at every collision, and then either leaves or takes this step, on 15 sites a nm².", "collisions_per_site_and_s_at_10_Pa": [12000.0, 11000.0, 10000.0], "log10_chance_per_collision": {"rev-vdW-DF2": [0.0, -0.1, -0.3], "r²SCAN+rVV10": [0.0, 0.0, 0.0], "optB88-vdW": [0.0, -0.1, -0.3], "RPBE": [-9.7, -8.7, -8.0], "range": [9.7, 8.7, 8.0], "range_without_RPBE": [0.0, 0.1, 0.3]}}}, "in_rev-vdW-DF2": {"apart": {"N2O*": "N to 3 Ni; N to 1 Ni; O to 1 Ni", "N2*": "N to 1 Ni", "O*": "O to 3 Ni"}, "along_the_path": {"before": {"eV_against_the_top_on_the_structures_mesh": -0.08, "parting_N2–O3_Å": 1.34, "bonded": "N to 3 Ni; N to 1 Ni; O to 1 Ni"}, "top": {"eV_against_the_top_on_the_structures_mesh": 0.0, "parting_N2–O3_Å": 1.41, "bonded": "N to 3 Ni; N to 1 Ni; O to 1 Ni"}, "after": {"eV_against_the_top_on_the_structures_mesh": -2.46, "parting_N2–O3_Å": 3.6, "bonded": "N to 2 Ni; O to 3 Ni"}}, "at_the_top": {"bonds_to_the_slab_Å": {"N1–Ni(s)": [1.84, 1.93, 2.01], "N2–Ni(s)": [1.97], "O3–Ni(s)": [1.93]}, "own_bonds_Å": {"N1–N2": 1.31, "N2–O3": 1.41}, "bader_charge_e": -1.12, "bader_charges_e": {"N1": -0.56, "N2": 0.04, "O3": -0.6}, "work_function_eV": {"clean": 5.33, "with_it": 5.68}, "d_band_centre_of_the_bonded_atoms_when_clean_eV": -1.46, "moment_of_the_cell_μB": {"clean": 41.45, "with_it": 41.22}, "largest_move_of_a_slab_atom_Å": 0.19, "wavenumbers_cm-1": "35i 183 273 329 371 416 604 687 1067", "structure_Å": "N1 0.00 0.00 1.25; N2 -0.11 -1.17 1.82; O3 -1.37 -1.78 1.69; Ni(s) 1.40 0.75 0.17; Ni(s) -1.13 0.81 0.04; Ni(s) 0.31 -1.48 -0.07; Ni(s) -2.34 -1.36 0.08"}}, "notes": ["In RPBE the reactant lies above the free molecule at this structure, so that method's rates here mean little."], "run_times": ["a search for a fragment's poses with the learned potential PET-MAD (67 atoms): 602 s on 16 vCPUs (AMD EPYC).", "a search for a step's saddles with the learned potential PET-MAD (67 atoms): 1,109 s on 16 vCPUs (AMD EPYC).", "rev-vdW-DF2 search for a saddle and its ends in our DFT code, with the learned potential PET-MAD choosing the steps, 2 runs (67 atoms): 1,345 to 1,873 s each on 16 vCPUs (AMD EPYC, Intel Xeon).", "rev-vdW-DF2 relaxation of a slab in our DFT code (64 atoms): 78 s on 16 vCPUs (AMD EPYC).", "rev-vdW-DF2 single point on a slab in our DFT code, with a search for lower electronic states, 3 runs (64 to 67 atoms): 79 to 247 s each on 16 vCPUs (AMD EPYC, Intel Xeon).", "r²SCAN+rVV10 single point on a slab in our DFT code, with a search for lower electronic states, 2 runs (64 to 67 atoms): 303 to 379 s each on 16 vCPUs (AMD EPYC).", "optB88-vdW single point on a slab in our DFT code, with a search for lower electronic states, 2 runs (64 to 67 atoms): 140 to 224 s each on 16 vCPUs (AMD EPYC).", "RPBE single point on a slab in our DFT code, with a search for lower electronic states, 2 runs (64 to 67 atoms): 141 to 183 s each on 16 vCPUs (AMD EPYC, Intel Xeon).", "searches for saddles and their ends with a learned potential, and not DFT (67 atoms): 8 s on one shared H100.", "rev-vdW-DF2 force constants of an adsorbate by finite differences in our DFT code (67 atoms): 299 s on 16 vCPUs (AMD EPYC)."]}